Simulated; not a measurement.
{"formula": "IrSbAs", "space_group": "P2_1/c", "property": "point defect", "of": {"defect": "As vacancy"}, "method": {"name": "DD-RSH-CAM supercell at one k-point, with the atoms held where r²SCAN left them after a search in PBEsol, and corrected for its size", "program": "VASP 6.6.1, with our DFT code for the band gap and the permittivities, and pydefect 0.10.1 for the correction"}, "notes": ["Charges from +3 to −3 were calculated, in a supercell of 48 atoms whose images lie 9.5 Å apart. There, at one mean-value k-point, away from Γ, VASP relaxed 14 defect structures with PBEsol, and then, with r²SCAN, the best at each charge that the defect held. A relaxation stops, often at its first step in the second functional, once it is predicted to gain under 4 meV more in the first or 8 meV in the second, and that gain is counted. One that runs out of steps may have up to 50 meV left. The size correction (after Kumagai and Oba) uses a static permittivity of 26 to 28 by axis.", "This method has missed carriers that trap themselves on low-spin Co in its oxides, so it may miss one on Ir here, and a level near a band edge may in truth be deeper."], "caution": "Some of these results are doubtful; see the notes after them.", "values": {"host_band_gap_eV": 1.09, "stable_charges": [0, -1], "transition_levels": [{"charges": "0/-1", "above_valence_band_eV": null, "below_conduction_band_eV": null}]}, "structure": {"cell": {"a": 6.383, "b": 6.344, "c": 6.442, "beta": 113.64}, "sites": [["Ir", "4e", 0.2153, 0.008, 0.204], ["Sb", "4e", 0.3459, 0.6276, 0.1301], ["As", "4e", 0.1524, 0.136, 0.8226]], "relaxed_in": "r²SCAN", "starting_structure": "a calculated one from the Alexandria database"}, "ground_state": {"method": "r²SCAN", "program": "our DFT code", "energy_above_hull_meV_per_atom": 0, "magnetic_order": "none"}, "notes_on_the_results": {"notes": ["VASP then ran DD-RSH-CAM on two of the defect's structures and on the perfect cell, with the atoms held. Those are the states that were stable in r²SCAN or might become so, and the hybrid hasn't tested any other charge. The valence-band top is the perfect cell's highest level, moved by r²SCAN's step from its k-point to the true top, and the gap of 1.1 eV is DD-RSH-CAM's by our DFT code. These values leave out spin–orbit coupling, which narrows the ground state's gap by 0.05 eV. DD-RSH-CAM's share of exact exchange falls from 100% at short range to 5% at long range, which is the inverse of the crystal's electronic permittivity, and is half way between at 0.4 Å. Where a band edge is made of d levels whose shell isn't full, DD-RSH-CAM's gap can be far too wide: by 1 to 3 eV in the monoxides from MnO to NiO (Liu et al., 2020, J. Phys.: Condens. Matter 32, 015502). In our tests it is 0.7 eV too wide in TiO₂, whose shell is empty, and in LiCoO₂, whose cobalt has no moment, it is 6.5 eV where HSE06 gives 4.2.", "A carrier is widely spread in the hybrid. In so small a cell its exchange with itself and the size correction then make its level too deep, so that isn't settled. In our tests such acceptors came out 0.15 to 0.35 eV deeper than measured.", "As the Fermi level rises through the gap, the defect's charge goes from 0 to −1. (0/−1) isn't settled, and came out 0.14 eV above the valence-band top and 0.95 eV below the conduction-band bottom. No positive state was found to be stable in the gap.", "Counting from the valence-band top, the study from r²SCAN's energies, in HSE06's gap of 1.3 eV, has (0/−1) at 0.14 eV. That puts (0/−1) 1.14 eV below HSE06's conduction-band bottom.", "At a charge of 0, with one unpaired electron and 44% of the atoms' spin on two Ir and one As, its 3 nearest Ir (at first 2.46 Å away) move about 0.1 Å outwards, and its nearest Sb (at first 2.66 Å away) moves about 0.35 Å inwards. At a charge of −1, its 3 nearest Ir (at first 2.46 Å away) move about 0.15 Å outwards, and its nearest Sb (at first 2.66 Å away) moves about 0.4 Å inwards.", "At a charge of 0 a carrier has a wide orbital, which in so small a cell gains up to 0.11 eV too much by exchange with itself, so it may be bound that much less.", "The remaining notes are on the crystal's structure and ground state.", "Without spin–orbit coupling, a narrow gap in r²SCAN of a compound of Sb, Te, Hg or Tl can be too wide as well as too narrow."], "on_the_method": {"known_error": "This sort of defect wasn't checked systematically, but donors' levels deeper than 0.1 eV were 0.4 eV from measured ones on average, and anion vacancies' 0.2 eV."}}, "run_times": {"this_property": ["Our DFT code, r²SCAN DFPT permittivity and Born charges with their ground state (12 atoms, 96 k-points, 490-point k-mesh for the density and further k-points of its own for the field's response): 5.7 min on 16 vCPUs (Intel Xeon).", "Our DFT code, RPA@r²SCAN dielectric matrix at one q-point with its ground state (12 atoms, 4 k-points, 997 empty bands, 150 eV screening cutoff): 36 s on 16 vCPUs (Intel Xeon).", "Our DFT code, DD-RSH-CAM single point (12 atoms, 72 k-points): 2.5 min on 16 vCPUs (Intel Xeon).", "Our DFT code, DD-RSH-CAM's screened stand-in single point with band energies (12 atoms, 72 k-points, bands at 5 k-points): 4.0 min on 16 vCPUs (Intel Xeon).", "Our DFT code, r²SCAN single point (12 atoms, 40 k-points): 13 s on 4 vCPUs (AMD EPYC).", "Our DFT code, HSE06 single point with band energies (12 atoms, 72 k-points, bands at 5 k-points): 4.0 min on 16 vCPUs (AMD EPYC).", "Our DFT code, r²SCAN single point with band energies (12 atoms, 80 k-points, bands at 4 k-points): 13 s on 4 vCPUs (AMD EPYC).", "Our DFT code, r²SCAN DFPT Γ-point phonons, permittivity and Born charges with their ground state (12 atoms, 96 k-points, 490-point k-mesh for the density and further k-points of its own for the field's response): 3.8 min on 16 vCPUs (AMD EPYC).", "pydefect, finite-size charge corrections, 17 runs: 2 to 3 s each on 4 vCPUs, summing to 36 s.", "Its runs, timed or not, include those on the perfect crystal, and the semilocal search for the defect's structures."]}}